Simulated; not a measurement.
{"formula": "LiTa3O8", "space_group": "C2/c", "property": "refractive index and optical absorption", "method": {"name": "r²SCAN by independent particles, moved to HSE06's gap, without excitons, local fields, phonons or spin–orbit coupling", "program": "dft", "known_error": "In our tests on 54 crystals with direct gaps over 1.2 eV, it missed the refractive index measured below the gap by 3% on average, while Abbe numbers were about a quarter too high, and absorption near the edge was often only half the measured."}, "notes": ["The onsets share the error of HSE06's gap. In our tests on 35 oxides of early transition metals to which it gave over 4 eV, HSE06's gap was always wider than the measured one, mostly an edge of absorption, by 1.0 eV on average.", "Coordinates of k are in the reciprocal axes of the conventional cell.", "The remaining notes are on the crystal's structure and ground state.", "In a wide-gap oxide of Ti, V, Nb, Ta, Mo or W, the gap in r²SCAN is typically 0 to 15% below the measured edge of absorption, by our tests."], "caution": "The crystal's structure or ground state is in some doubt; see the notes after the results.", "structure": {"cell": {"a": 9.429, "b": 11.564, "c": 5.044, "beta": 90.94}, "sites": [["Li", "4e", 0, 0.1572, 0.25], ["Ta", "4e", 0, 0.6692, 0.25], ["Ta", "8f", 0.2406, 0.0868, 0.7463], ["O", "8f", 0.1167, 0.197, 0.6048], ["O", "8f", 0.1165, 0.3219, 0.0754], ["O", "8f", 0.1325, 0.4366, 0.5818], ["O", "8f", 0.1461, 0.0491, 0.064]], "relaxed_in": "r²SCAN", "starting_structure": "a calculated one from the Materials Project"}, "values": {"refractive_index_at_long_wavelengths": 2.12, "electronic_permittivity": 4.49, "refractive_index_at_589_nm": 2.17, "refractive_index_at_589_nm_by_polarisation": {"along b": 2.12, "at 41° from a": 2.15, "at 42° from c": 2.23}, "birefringence_at_long_wavelengths": 0.1, "birefringence_at_589_nm": 0.111, "abbe_number": 31, "onset_of_direct_absorption_at_1_per_μm_eV": 5.3, "onset_above_band_gap_eV": 0.32, "onset_of_direct_absorption_at_10_per_μm_eV": 5.51, "direct_absorption_at_589_nm_per_μm": 0, "efficiency_of_an_ideal_solar_cell_0.5_μm_thick_by_direct_absorption_percent": 0.0}, "ground_state": {"method": "r²SCAN", "program": "dft", "energy_above_hull_meV_per_atom": 0, "magnetic_order": "none"}, "notes_on_the_results": {"notes": ["Every transition is moved up by 1.06 eV, which makes the least direct gap 5.08 eV, as in HSE06. The band gap in HSE06 is 4.98 eV, and without phonons nothing is absorbed between the two.", "The transition across r²SCAN's least direct gap, at a point near k = (0.01, 0, −0.18), is weak: its Kane energy 2|p|²/m is 0.03 eV, as a mean over polarisations. The first transition at that point whose mean Kane energy is 1 eV or more lies 0.74 eV higher.", "Some polarisation reaches 1 per μm at 5.25 eV, and at 5.44 eV all of them do, a spread of 0.18 eV.", "Up to 12 eV, the mean ε₂, smoothed, has a peak of 7.6 at 6.9 eV.", "The remaining notes are on the crystal's structure and ground state.", "Learned potentials relaxed some other structures of this formula and put them higher, and DFT didn't calculate them, so one may still be lower."]}, "run_times": {"this_property": ["HSE06 single point with band energies (24 atoms, 24 k-points, bands at 3 k-points): 74 s on 16 vCPUs (AMD EPYC).", "r²SCAN single point with independent-particle optics, 2 runs (24 atoms, 64 k-points): 25 s (1 k-point for the optics, 69 empty bands) and 11 min (94 empty bands) on 4 vCPUs (AMD EPYC).", "Together these used 67 vCPU-minutes."]}}